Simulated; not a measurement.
{"property": "XPS core-level shifts at a defect", "host": "zinc-blende GaAs", "formula": "GaAs", "space_group": "F-43m", "defect": "Si on a site of As next to a vacancy of As", "symbol": "Si_As–v_As(+2)", "charge": 2, "series": ["Core-level shifts of Si in zinc-blende GaAs", "Core-level shifts of the host's atoms around a guest on a site of As next to a vacancy of As in zinc-blende GaAs"], "method": "Every value is calculated by DFT, and not measured, in the plane-wave PAW program VASP 6.6.1. The cell has 216 sites, on a lattice from r²SCAN in our DFT code, with one mean-value k-point, a cutoff of 410 eV, a finer grid for the density than usual and the PAW files As_GW, Ga_GW and Si_GW. The Ga that gets a hole has Ga_d_GW instead, whose d shell is in the valence, both with the hole and without, but not in the relaxation or the table of atoms. The start is the lowest state of this charge in an earlier search of many sites, shapes and spins, in r²SCAN and HSE06. Its relaxation is in the meta-GGA r²SCAN, as a closed shell. That state's bonds, charges and core levels are used to choose at most three atoms, within 5.5 Å of the defect. On that structure, r²SCAN, the screened hybrid HSE06 and the GGA PBEsol give each one's binding energy as the difference of two total energies (ΔSCF), without and with a whole core hole. Its electron leaves the cell, the valence electrons relax, and the atoms and the other core electrons are held. The hole has no spin, and there is no spin–orbit coupling. Such an energy holds a constant of the PAW file, so only its shift is given, from a reference in the same supercell. Our own code aligns each cell with the perfect one by its far atoms' core levels, and takes out the potential of a charged defect's images, as Kumagai and Oba's point charges (Phys. Rev. B 89, 195205) in the crystal's calculated static permittivity. Bader charges are from critic2, with the smooth valence density summed in the whole density's basins, so they can differ from all-electron ones. The warm-ups start from neutral atoms' density, which in a charged cell draws a harmless warning from VASP's mixer (BRMIX).", "definitions": "A positive shift is to a higher binding energy. It's that between two peaks of one sample, with one Fermi level, in the limit of few defects. A defect that moves the Fermi level also moves all the peaks together, which isn't counted. A charged defect's own potential is counted, with no screening by free carriers or by a nearby defect of the other sign. The initial-state part is from the Kohn–Sham core level in the ground state, and the screening part is the rest, which is negative where the electrons screen the hole better than at the reference. The final state is the one that an SCF with a closed shell reached, and there are no satellites, widths or intensities. Few atoms lie beside a dilute defect, so a shift doesn't show that its peak could be seen. A small v is a vacancy.", "lab_check": "This method missed its lab check, whose mark was a mean miss of 25%. On 36 shifts of a host's atom with one or two known bonds changed, r²SCAN's mean miss was 0.63 eV, or 56% of the measured shifts' mean size (59% in HSE06 and 52% in PBEsol). Of the 34 that were measured at 0.3 eV or more, it gave 33 the right sign and 1 almost no shift, but it gave the smaller shift of Si–H in silicon the wrong sign. All are lines of O, C, Si, Ge or As, so no metal's line was checked, and none was measured at a lone defect in a bulk crystal. They are of the same bond at a surface, at an interface or in a film, where its strain, screening and charge differ. Our shift was too large in 13 of the 14 where our defect was charged (mostly O–H), and too small in 15 of the 22 where it was neutral. On 6 shifts between two forms of a guest, mostly in heavily doped or implanted samples, r²SCAN's mean miss was 2.55 eV (89%), with every sign right. Most of that miss is from two shifts in SiO₂ between forms of opposite charge, which it made about 2.5 times too large.", "known_error": "In our tests in r²SCAN, a cell about twice as large moved 35 shifts at 16 charged defects by a mean 0.02 eV (1.5% of their mean size) and at most 0.08, and 12 shifts at 6 neutral ones by a mean 0.04 eV (6%) and at most 0.15, at a deep defect in silicon. A cutoff of 600 eV with harder PAW files for the light elements moved 20 shifts by a mean 0.01 eV (0.7%). Like atoms' core levels in the perfect cells differ by up to 0.04 eV, and mostly by under 0.01, so a shift of under 0.1 eV means little. Searching 61 defects again, with three times the random moves, found a lower state at 7 of their 183 stable charges (4%).", "notes": ["With one k-point, atoms that should be alike beside a deep defect in silicon can differ in their places and shifts, and the most shifted of them is the one given. This host's narrow gap probably gives it the same error.", "In our tests on a few gas molecules, the frozen core of this PAW file for Si made Si 2p shifts about 10% larger than all-electron ΔSCF's in PySCF with bonds to F or Cl, and about 20% with bonds to O.", "This PAW file for As freezes the shallow 3d shell that holds the hole, which can put its shifts off, above all beside O or F. "], "lines": [{"line": "Si 2p", "atom": "Si1", "which": "the defect's own Si", "neighbours_in_r²SCAN": "4 Ga at 2.33 to 2.42 Å", "Bader_charge_in_r²SCAN_e": -0.08, "against": "the line of Si_Ga(+1) in the same crystal", "note": "With the hole in the reference the far atoms feel only part of the charge that they do of a hole in the perfect crystal (73% in PBEsol). So some charge may have fallen towards that hole, or another final state may lie close by, and this shift is less sure.", "shift_eV": {"r²SCAN": -2.17, "HSE06": -2.21, "PBEsol": -1.91}, "agreement_between_methods": "The three methods agree on the sign. They span 0.30 eV, or 14% of their mean size.", "parts_in_r²SCAN_eV": {"initial_state": -2.11, "screening": -0.06}, "alignment_and_images_included_in_r²SCAN_eV": 0.11, "reference_sites_in_r²SCAN": [{"neighbours": "4 As at 2.39 Å"}]}, {"line": "Ga 2p", "atom": "Ga2", "which": "the Ga whose bonds the defect changes most, or one of several such, which is on or near a site of its own, 2.3 Å from the nearest part of the defect", "neighbours_in_r²SCAN": "1 Si at 2.33 Å and 2 As at 2.41 Å", "Bader_charge_in_r²SCAN_e": 0.38, "against": "the line of Ga in the perfect crystal", "shift_eV": {"r²SCAN": 0.47, "HSE06": 0.55, "PBEsol": 0.43}, "agreement_between_methods": "The three methods agree on the sign. They span 0.12 eV, or 25% of their mean size.", "parts_in_r²SCAN_eV": {"initial_state": 0.59, "screening": -0.12}, "alignment_and_images_included_in_r²SCAN_eV": 0.29, "reference_sites_in_r²SCAN": [{"neighbours": "4 As at 2.45 Å", "Bader_charge_e": 0.67}]}, {"line": "As 3d", "atom": "As18", "which": "of the As at and around the defect, the one with the largest initial-state shift, which is on or near a site of its own, 4.0 Å from the nearest part of the defect", "neighbours_in_r²SCAN": "4 Ga at 2.39 to 2.50 Å", "Bader_charge_in_r²SCAN_e": -0.66, "against": "the line of As in the perfect crystal", "shift_eV": {"r²SCAN": 0.61, "HSE06": 0.63, "PBEsol": 0.57}, "agreement_between_methods": "The three methods agree on the sign. They span 0.06 eV, or 10% of their mean size.", "parts_in_r²SCAN_eV": {"initial_state": 0.63, "screening": -0.02}, "alignment_and_images_included_in_r²SCAN_eV": 0.26, "reference_sites_in_r²SCAN": [{"neighbours": "4 Ga at 2.45 Å", "Bader_charge_e": -0.67}]}], "structure_in_r²SCAN": {"shape": "One Si lies on a 4-fold site of As, with 4 Ga at 2.33 to 2.42 Å. A 4-fold site of As is empty, 4.03 Å from the Si.", "largest_force_eV_per_Å": 0.03, "triplet_above_the_closed_shell_at_this_structure_and_k_point_eV": 0.91, "nearest_and_most_shifted_atoms": {"columns": "atom, x, y and z (Å from the defect's middle), Bader charge (e), and initial-state shift (eV; As 3d, Ga 2p and Si 2p) from its own site in the perfect crystal, or for one of the defect's own atoms from its reference. The initial-state shifts of Ga are rough here, with the d shell frozen, which has moved them by up to 0.6 eV, or more than their size", "rows": ["Si1 1.425 -0.035 -1.425 -0.08 -2.11", "Ga2 0.312 1.687 -0.310 +0.38 +0.52", "Ga3 0.028 -1.329 -2.843 +0.52 -0.04", "Ga4 2.845 -1.327 -0.026 +0.52 -0.03", "Ga5 2.790 1.425 -2.787 +0.52 -0.03", "Ga6 -3.150 1.772 3.148 +0.61 +1.11", "Ga7 -3.139 -1.702 -0.319 +0.61 +1.06", "Ga8 0.320 -1.704 3.141 +0.62 +1.08", "As9 4.248 -2.804 -1.399 -0.66 +0.20", "As10 1.400 -2.805 -4.249 -0.66 +0.20", "As11 -1.381 -2.840 -1.463 -0.65 +0.52", "As12 1.465 -2.839 1.382 -0.65 +0.52", "As13 4.236 0.045 -4.236 -0.65 +0.20", "As14 -1.424 0.023 -4.273 -0.65 +0.28", "As15 4.276 0.024 1.424 -0.65 +0.28", "As16 -1.451 2.906 -1.421 -0.67 +0.44", "As17 -4.283 -2.827 1.460 -0.66 +0.61", "As18 -4.285 -0.002 4.286 -0.66 +0.63", "As19 -1.458 -2.829 4.287 -0.66 +0.61", "As20 -1.378 2.904 4.288 -0.65 +0.62", "As21 -4.289 2.907 1.377 -0.66 +0.61"]}, "references": {"Si_Ga(+1)": "One Si lies on a 4-fold site of Ga, with 4 As at 2.39 Å."}, "primitive_cell_Å": ["2.8340 -2.8341 0.0000", "-2.8340 0.0000 -2.8340", "2.8340 2.8341 0.0000"], "supercell_matrix": [[3, 6, 3], [3, 0, 3], [3, 0, -3]], "nearest_image_Å": 17}, "run_times": ["r²SCAN relaxation in VASP, with core levels and a triplet's single point, 2 runs (215 to 216 atoms): 1,150 to 1,169 s each on 16 vCPUs (AMD EPYC).", "r²SCAN relaxation of the perfect cell in VASP, with core levels (216 atoms): 655 s on 16 vCPUs (AMD EPYC).", "r²SCAN single point in VASP, and its Bader charges in critic2, 3 runs (215 to 216 atoms): 792 to 1,143 s each on 16 vCPUs (AMD EPYC).", "r²SCAN single points without a core hole and with each, in VASP, from a semilocal warm-up, 5 runs (215 to 216 atoms): 717 to 1,740 s each on 16 vCPUs (AMD EPYC, Intel Xeon).", "HSE06 single point without a core hole, in VASP, from a semilocal warm-up, 5 runs (215 to 216 atoms): 1,531 to 2,547 s each on 16 vCPUs (AMD EPYC, Intel Xeon).", "HSE06 single point with a core hole, in VASP, from a semilocal warm-up, 6 runs (215 to 216 atoms): 1,613 to 2,628 s each on 16 vCPUs (AMD EPYC, Intel Xeon).", "PBEsol single points without a core hole and with each, in VASP, from a semilocal warm-up, 5 runs (215 to 216 atoms): 348 to 768 s each on 16 vCPUs (AMD EPYC, Intel Xeon).", "PBEsol single point without a core hole, in VASP, from a semilocal warm-up (216 atoms): 140 s on 16 vCPUs (Intel Xeon)."]}